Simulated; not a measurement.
{"formula": "C6H2F4", "space_group": "P2_1/c", "property": "orbital make-up of the electronic states", "method": {"name": "r²SCAN+rVV10, with Löwdin's projections of the states", "program": "our DFT code", "known_error": "In our tests on 61 crystals, our DFT code and VASP agreed within 0.05 eV on a centre and 1 point on a share nine times in ten, but another choice of orbitals often changes a share by 10 to 60% of itself, and typically moves a centre by 0.1 eV, or by 0.3 for an early metal's d and 0.7 for a metal's p."}, "notes": ["Our DFT code projects the states on free atoms' orbitals, made orthogonal by Löwdin's method, and our own script averages over energy, so counts and shares are approximate.", "A shell's centre is the mean energy of the middle 80% of its filled states, over all its element's atoms, and its marks are the means around their 10% and 90% points. Its count includes its share of the bonds, so a formally empty shell has one too.", "Energies are from the valence-band top, and states are counted down to −12 eV. A shell may have gaps between its marks, so its centre is a mean and needn't be a level. Weight in a distant band can pull a mark far out, and the centre too.", "The shares of the highest filled and the lowest empty state are means over any states that are degenerate with them. Those within 0.3 eV can differ, since a flatter band nearby can outweigh that state.", "The rest of the states lies in shells that aren't named, such as most elements' outer s, or in no orbital, as between the atoms.", "The remaining notes are on the crystal's structure and ground state.", "In a crystal of molecules, the gap in r²SCAN+rVV10 was typically 35 to 45% narrower than by G₀W₀ in our tests."], "caution": "Some of these results are doubtful; see the notes after them.", "values": {"filled_shells": {"C 2p": {"electrons_per_atom": 2.5, "centre_eV": -5.44, "lower_mark_eV": -10.1, "upper_mark_eV": -0.6}, "H 1s": {"electrons_per_atom": 0.7, "centre_eV": -6.31, "lower_mark_eV": -10.4, "upper_mark_eV": -4.0}, "F 2p": {"electrons_per_atom": 5.3, "centre_eV": -6.03, "lower_mark_eV": -9.3, "upper_mark_eV": -3.2}}, "shares_within_0.3_eV_of_the_valence_band_top_percent": {"C 2p": 75, "F 2p": 24, "the rest": 1}, "shares_within_0.3_eV_of_the_conduction_band_bottom_percent": {"C 2p": 90, "F 2p": 4, "the rest": 6}, "shares_of_the_highest_filled_state_percent": {"C 2p": 76, "F 2p": 22, "the rest": 1}, "shares_of_the_lowest_empty_state_percent": {"C 2p": 89, "F 2p": 4, "the rest": 7}}, "structure": {"cell": {"a": 4.431, "b": 9.899, "c": 6.029, "beta": 106.06}, "sites": [["C", "4e", 0.0967, 0.1317, 0.0095], ["C", "4e", 0.1826, 0.5966, 0.6486], ["C", "4e", 0.2781, 0.0366, 0.1564], ["H", "4e", 0.3229, 0.6714, 0.7624], ["F", "4e", 0.1965, 0.2397, 0.5215], ["F", "4e", 0.4496, 0.575, 0.1963]], "relaxed_in": "r²SCAN+rVV10", "starting_structure": "a measured one from the Crystallography Open Database"}, "ground_state": {"method": "r²SCAN+rVV10", "program": "our DFT code", "energy_above_hull_meV_per_atom": 319, "magnetic_order": "none"}, "notes_on_the_results": {"notes": ["What a shell has below the lowest energy that is counted, as in the 2s bands of N, O and F, is left out, so its count can be short. That limit may run through a band here, so the marks and centres of C 2p and H 1s may depend on it.", "The remaining notes are on the crystal's structure and ground state.", "Its volume ends 8% smaller than in the measured structure from which it began. The calculation leaves out thermal and zero-point expansion."]}, "run_times": {"this_property": ["Our DFT code, r²SCAN+rVV10 single point with density of states (24 atoms, 90 k-points, 780-point k-mesh for the density of states): 30 s on 16 vCPUs (AMD EPYC)."]}}